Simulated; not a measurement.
{"formula": "HfZrNiCu", "space_group": "Amm2", "property": "electric field gradients and quadrupole couplings", "method": {"name": "r²SCAN", "program": "our DFT code", "known_error": "In our tests on 74 crystals, none a known magnet or with a U, 83 quadrupole couplings lay typically 10% from the measured ones, but small ones can be far off, and in four salts with nearly degenerate d orbitals Fe's Mössbauer splittings were mostly 1.6 to 3 times too large."}, "notes": ["The gradients are for atoms at rest. Vzz is the tensor's principal value of largest size. A coupling is the size of eQVzz/h, for the isotope's tabulated quadrupole moment Q (Stone, IAEA, INDC(NDS)-0833, 2021).", "Spin–orbit coupling is left out, which can move the gradients at and beside Hf. In our tests it moved some heavy elements' by next to nothing, and Bi's in Bi₂Se₃ by over half.", "The gradient at Ni is less sure than the known error says. In our repeats of gradients over 0.3 × 10²¹ V/m² that passed our other checks, our DFT code's and VASP's sizes differed by over a quarter at 17 of 48 sites of Ni and 12 of 44 of Ir, against 4% of all others.", "The gradients are those of the magnetic state, whose order, uneven filling of the orbitals or slight distortion can give a site a gradient or an asymmetry that the structure's symmetry forbids. Where it makes a site's atoms differ, the largest is given. An NQR line leaves out the hyperfine field of that order, which would split it."], "caution": "Some of these results are doubtful; see the notes after them.", "structure": {"cell": {"a": 4.091, "b": 3.259, "c": 10.044}, "sites": [["Hf", "2a", 0, 0, 0], ["Zr", "2b", 0.5, 0, 0.2854], ["Ni", "2b", 0.5, 0, 0.5608], ["Cu", "2a", 0, 0, 0.7176]], "relaxed_in": "r²SCAN", "starting_structure": "a calculated one from the Alexandria database"}, "values": {"sites": {"Hf": {"Vzz_1e21_V_per_m2": 1.95, "asymmetry": 0.37, "isotope": "177Hf", "quadrupole_coupling_size_MHz": 159, "highest_NQR_line_MHz": 33.6}, "Zr": {"Vzz_1e21_V_per_m2": -2.72, "asymmetry": 0.38, "isotope": "91Zr", "quadrupole_coupling_size_MHz": 11.6, "highest_NQR_line_MHz": 3.38}, "Ni": {"Vzz_1e21_V_per_m2": 3.69, "asymmetry": 0.22, "isotope": "61Ni", "quadrupole_coupling_size_MHz": 14.4, "highest_NQR_line_MHz": 7.28}, "Cu": {"Vzz_1e21_V_per_m2": 5.08, "asymmetry": 0.04, "Vzz_axis": "along b", "isotope": "63Cu", "quadrupole_coupling_size_MHz": 27.0, "highest_NQR_line_MHz": 13.5}}}, "ground_state": {"method": "r²SCAN", "program": "our DFT code", "energy_above_hull_meV_per_atom": 45, "magnetic_order": "ferromagnetic", "kind_of_order_is_decided_in_this_method": false}, "notes_on_the_results": {"notes": ["By Löwdin's projections, Cu's d orbitals hold 9.60 electrons, and dxy + dx²−y² − (dxz + dyz)/2 − dz² is −0.02, with z along the axis of Vzz. These counts move charge from anions to cations, so they compare only between sites with like neighbours, and to about 0.03 electron. A positive imbalance makes Vzz more positive, but uneven p orbitals, which aren't counted, often outweigh it.", "At Hf, Zr and Ni, a coarser mesh of k-points may change the gradient by up to a quarter, or by 0.04 × 10²¹ V/m² where it is small.", "The remaining notes are on the crystal's structure and ground state.", "The magnetic order is undecided, since a rougher run with opposed spins, which are slight within the atomic spheres, ended near or below parallel spins and wasn't followed up. DFT often gives a metal weak moments that the real one lacks, so this one's may not be real."]}, "run_times": {"this_property": ["Our DFT code, r²SCAN single point with electric field gradients, 2 runs (4 atoms, spin-polarised): 2.2 min (6,048 k-points) and 5.4 min (14,592 k-points) on 16 vCPUs (AMD EPYC).", "Our DFT code, r²SCAN single point (4 atoms, 3,072 k-points, spin-polarised): 96 s on 16 vCPUs (AMD EPYC).", "Together these used 2.5 vCPU-hours."]}}